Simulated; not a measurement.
{"formula": "Li2PbGeS4", "space_group": "I-42m", "property": "relaxed structure and ground state", "method": {"name": "r²SCAN", "program": "dft", "spin_orbit_shift_from": {"band gap": "r²SCAN+SOC", "formation energy": "r²SCAN+SOC"}, "in_general": "The crystal is relaxed with density functional theory in a plane-wave PAW code, using r²SCAN, a meta-GGA functional, with spin. DFT starts from a learned potential's guess (PET-MAD or PET-OMat) where that lies near the starting structure, and from the starting structure too where the guess goes far. A few collinear magnetic orders are tried wherever a moment survives, and the relaxation keeps the starting symmetry unless such an order lowers it. All this is at 0 K, for perfectly ordered crystals, without zero-point energy, spin–orbit coupling, a Hubbard U or long-range dispersion forces."}, "values": {"volume_Å3_per_atom": 20.93, "density_g_per_cm3": 4.18, "formation_energy_eV_per_atom": -0.953, "cohesive_energy_eV_per_atom": 3.66, "band_gap_eV": 2.64, "least_direct_gap_eV": 2.69, "formation_energy_with_spin_orbit_eV_per_atom": -0.918, "band_gap_with_spin_orbit_eV": 1.75, "magnetic_order": "none"}, "structure": {"cell": {"a": 6.523, "c": 7.871}, "sites": [["Li", "4d", 0, 0.5, 0.25], ["Pb", "2a", 0, 0, 0], ["Ge", "2b", 0, 0, 0.5], ["S", "8i", 0.197, 0.197, 0.3388]], "relaxed_in": "r²SCAN", "starting_structure": "a measured one from the Crystallography Open Database", "before_relaxation": {"space_group": "I-42m", "cell": {"a": 6.522, "c": 7.76}, "sites": [["Li", "4d", 0, 0.5, 0.25], ["Pb", "2a", 0, 0, 0], ["Ge", "2b", 0, 0, 0.5], ["S", "8i", 0.197, 0.197, 0.3376]]}}, "measured": ["Measured at an unlisted temperature: a = 6.522 Å and c = 7.760 Å (Aitken et al., Chemistry of Materials, 2001; COD 4002652). The relaxed volume is 1.5% larger. In the measured cell, the relaxed fractional coordinates put every atom within 0.01 Å of its measured place."], "notes_on_the_results": {"notes": ["Relaxed Li₂PbGeS₄: space group I-42m, 8 atoms in the primitive cell, 20.93 Å³ per atom, 4.18 g/cm³", "Neighbours: Li has 4 S at 2.46 Å [LiS₄, with angles of 95 and 147°]. Pb has 8 S (4 at 3.07 and 4 at 3.23 Å) [PbS₈ triangular dodecahedron]. Ge has 4 S at 2.22 Å [GeS₄ tetrahedron]. S has 1 Ge at 2.22 Å, 2 Li at 2.46 Å and 2 Pb at 3.07 and 3.23 Å. The shortest Li–Pb distance is 3.81 Å, Li–Ge 3.81 Å, Li–Li 3.94 Å and Pb–Ge 3.94 Å.", "Formation energy: −0.953 eV per atom, from bcc Li (space group Im-3m), fcc Pb (space group Fm-3m), Ge (space group Fd-3m) and orthorhombic S₈ (space group Fddd).", "Magnetism: no moments survive from a start with parallel spins.", "Band gap (r²SCAN): 2.64 eV, indirect, from the zone-boundary point k = (0.5, 0, 0.5) to a point near k = (0.29, 0.29, 0.57). The least direct gap is 2.69 eV, at a point near k = (0.69, 0, 0.17). Here k is in the reciprocal axes of the conventional cell.", "Band gap in r²SCAN, with spin–orbit coupling: 1.75 eV, against 2.64 eV without it. With it the least direct gap is 1.82 eV.", "In r²SCAN the coupling raises the formation energy by 0.035 eV per atom, to −0.918."]}, "run_times": {"this_calculation": ["The learned potential PET-MAD, first guess at the structure, which DFT may not use (8 atoms): 10 s on 4 vCPUs (Intel Xeon).", "r²SCAN single point, 2 runs (8 atoms): 2 s (45 k-points) and 11 s (75 k-points, spin-polarised) on 4 vCPUs (AMD EPYC).", "r²SCAN relaxation, 2 runs (8 atoms): 17 s (6×6×6 k-mesh, 3 steps) and 19 s (75 k-points, 7 steps) on 4 vCPUs (AMD EPYC).", "r²SCAN single point with band energies, 4 runs (8 atoms, 75 k-points): from 6 s (bands at 11 k-points) to 10 s (bands at 15 k-points) on 4 vCPUs, summing to 33 s.", "r²SCAN+SOC single point with band energies (8 atoms, 45 k-points, bands at 11 k-points): 23 s on 4 vCPUs (Intel Xeon 6975P-C).", "r²SCAN+SOC single point with band energies (8 atoms, 45 k-points, with a search for the band edges over many further k-points): 29 s on 16 vCPUs (AMD EPYC).", "Together these used 15 vCPU-minutes."]}}